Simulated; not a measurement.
{"formula": "Cs2SrMnBr6", "space_group": "P-3m1", "property": "refractive index and optical absorption", "method": {"name": "r²SCAN+U+rVV10 by independent particles, moved to HSE06's gap, without excitons, local fields, phonons or spin–orbit coupling", "program": "dft", "known_error": "We have no test on magnets, and in our tests on 54 other crystals with direct gaps over 1.2 eV, it missed the refractive index measured below the gap by 3% on average."}, "notes": ["In a magnet one shift for all transitions is crude, and those within an ion's own shell, which colour many such crystals, are missing.", "The onsets share the error of HSE06's gap. We have no test on such salts of divalent manganese, and in our tests on ten ionic halides without moments, to which it gave 4 to 6 eV, HSE06 was 1.1 to 2.6 eV narrower than the measured band gap.", "The remaining notes are on the crystal's structure and ground state.", "In our tests on five chlorides and bromides, the gap in r²SCAN with a U was up to 1.5 eV too narrow.", "r²SCAN+U+rVV10 can choose the wrong magnetic order, or give one to a crystal that really has none."], "caution": "Some of these results are doubtful; see the notes after them.", "structure": {"cell": {"a": 7.696, "c": 7.119}, "sites": [["Cs", "2d", "1/3", "2/3", 0.2945], ["Sr", "1a", 0, 0, 0], ["Mn", "1b", 0, 0, 0.5], ["Br", "6i", 0.1668, 0.8332, 0.7202]], "relaxed_in": "r²SCAN+U+rVV10 (U = 1.7 eV on Mn)", "starting_structure": "a calculated one from the Alexandria database"}, "values": {"refractive_index_at_long_wavelengths": 1.75, "electronic_permittivity": 3.07, "refractive_index_at_589_nm": 1.78, "refractive_index_at_589_nm_by_polarisation": {"across c": 1.78, "along c": 1.8}, "birefringence_at_long_wavelengths": 0.018, "birefringence_at_589_nm": 0.02, "abbe_number": 33, "onset_of_direct_absorption_at_1_per_μm_eV": 5.19, "onset_above_band_gap_eV": 0.58, "onset_of_direct_absorption_at_10_per_μm_eV": 5.63, "direct_absorption_at_589_nm_per_μm": 0, "efficiency_of_an_ideal_solar_cell_0.5_μm_thick_by_direct_absorption_percent": 0.0}, "ground_state": {"method": "r²SCAN+U+rVV10", "program": "dft", "energy_above_hull_meV_per_atom": 45, "magnetic_order": "antiferromagnetic"}, "notes_on_the_results": {"notes": ["Every transition is moved up by 0.66 eV, which makes the least direct gap 4.63 eV, as in HSE06. That is also its band gap, to within 0.02 eV.", "The transition across r²SCAN+U+rVV10's least direct gap is forbidden or nearly so: its Kane energy 2|p|²/m is under 0.01 eV. The first transition at that point whose mean Kane energy is 1 eV or more lies 0.87 eV higher.", "Direct absorption that is under 1 per μm, but can still matter in a thick piece, begins at the least direct gap of 4.63 eV.", "Some polarisation reaches 1 per μm at 4.86 eV, and each has done so by 5.35 eV. But they don't all reach it at once until 5.57 eV. By axis, it is first reached at 4.87 eV across c and 5.18 eV along c.", "Up to 12 eV, the mean ε₂, smoothed by 0.1 eV, has peaks of 4.3 at 7.7 eV and 4.0 at 9.6 eV.", "The order of its spins splits polarisations that the given structure makes alike, so the spread of the onsets is unsure, and the birefringence may owe something to that order.", "The remaining notes are on the crystal's structure and ground state.", "The spins lie 7.1 Å or more apart and hardly couple, so they would be paramagnetic at all but the lowest temperatures."]}, "run_times": {"this_property": ["HSE06 single point with band energies (20 atoms, 12 k-points, bands at 7 k-points, spin-polarised): 66 s on 32 vCPUs (Intel Xeon).", "r²SCAN+U+rVV10 single point with independent-particle optics (20 atoms, 72 k-points, 228 bands, k·p interpolation between the k-points, spin-polarised): 3.2 min on 16 vCPUs (Intel Xeon).", "r²SCAN+U+rVV10 single point with independent-particle optics (20 atoms, 72 k-points, 1 k-point for the optics, 77 empty bands, spin-polarised): 75 s on 16 vCPUs (AMD EPYC).", "Together these used 1.8 vCPU-hours."]}}